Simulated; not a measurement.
{"formula": "La3FeBi", "space_group": "P6_3/mmc", "property": "a calculation that gave no result", "of": {"calculation": "a Mössbauer calculation", "settings": {"element": "Fe"}}, "method": {"name": "a Mössbauer calculation, for the crystal as relaxed in r²SCAN+rVV10", "program": "dft"}, "notes": ["The remaining notes are on the crystal's structure and ground state.", "r²SCAN puts the magnetic metals Cr, Fe and Co too low in energy beside many of their compounds, so one that has been made can seem unstable, most of all where that element is among its competing phases."], "caution": "The crystal's structure or ground state is in some doubt; see the notes after the results.", "structure": {"cell": {"a": 7.438, "c": 5.942}, "sites": [["La", "6h", 0.8263, 0.6526, 0.25], ["Fe", "2a", 0, 0, 0], ["Bi", "2c", "1/3", "2/3", 0.25]], "relaxed_in": "r²SCAN+rVV10", "starting_structure": "a calculated one from the Alexandria database"}, "ground_state": {"method": "r²SCAN+rVV10", "program": "dft", "energy_above_hull_meV_per_atom": 172, "magnetic_order": "antiferromagnetic", "kind_of_order_is_decided_in_this_method": false}, "notes_on_the_results": {"notes": ["The electrons settled in another state when they were calculated again.", "The remaining notes are on the crystal's structure and ground state.", "Another structure of this formula, one from OQMD in space group R3m, lies 38 meV per atom below the crystal.", "The magnetic order is undecided, since the lowest states are too close to rank with confidence. DFT often gives a metal weak moments that the real one lacks, so this one's may not be real."]}, "run_times": {"this_calculation": ["r²SCAN+rVV10 single point with electric field gradients, 3 runs (20 atoms, spin-polarised): from 3.1 min (245 k-points) to 13 min (486 k-points) on 16 vCPUs (Intel Xeon), summing to 21 min."]}}